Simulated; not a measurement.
{"formula": "Rb2CoBr2F2", "space_group": "C2/m", "property": "orbital make-up of the electronic states", "method": {"name": "r²SCAN+U+rVV10 (U = 2.3 eV on Co), with Löwdin's projections of the states", "program": "our DFT code", "known_error": "In our tests on eleven compounds of Cr to Ni, VASP's U, which acts on other orbitals than our DFT code's, gave the d states 1 to 9 points more of the valence edge, in one made the lowest empty state another band's, and moved the d states' centre up by up to 0.4 eV and the anion's p down by up to 0.6 in the five where those were compared, while another choice of orbitals often changes a share by 10 to 60% of itself."}, "notes": ["Our DFT code projects the states on free atoms' orbitals, made orthogonal by Löwdin's method, and our own script averages over energy, so counts and shares are approximate.", "A shell's centre is the mean energy of the middle 80% of its filled states, over all its element's atoms, and its marks are the means around their 10% and 90% points. Its count includes its share of the bonds, so a formally empty shell has one too.", "What a shell has below the lowest energy that is counted, as in the 2s bands of N, O and F, is left out, so its count can be short.", "Energies are from the valence-band top, and states are counted down to −12 eV, or −17 for Rb 4p. A shell may have gaps between its marks, so its centre is a mean and needn't be a level. Weight in a distant band can pull a mark far out, and the centre too.", "The U lowers the filled states of the shell that it acts on and raises the empty ones, so these figures depend on its size.", "The shares of the highest filled and the lowest empty state are means over any states that are degenerate with them. Those within 0.3 eV can differ, since a flatter band nearby can outweigh that state.", "The rest of the states lies in shells that aren't named, such as most elements' outer s, or in no orbital, as between the atoms. Most metals' empty p shells aren't projected on, so their neighbours' counts and shares take in part of that weight.", "These states are calculated without spin–orbit coupling, which would split Br 4p and Rb 4p.", "The remaining notes are on the crystal's structure and ground state.", "In our tests on five chlorides and bromides, the gap in r²SCAN with a U was up to 1.5 eV too narrow. We have tested no fluoride, whose gap may be several eV too narrow.", "r²SCAN+U+rVV10 can choose the wrong magnetic order, or give one to a crystal that really has none."], "caution": "The crystal's structure or ground state is in some doubt; see the notes after the results.", "structure": {"cell": {"a": 12.915, "b": 4.047, "c": 7.546, "beta": 120.99}, "sites": [["Rb", "4i", 0.1835, 0, 0.7218], ["Co", "2a", 0, 0, 0], ["Br", "4i", 0.4552, 0, 0.7259], ["F", "4i", 0.165, 0, 0.069]], "relaxed_in": "r²SCAN+U+rVV10 (U = 2.3 eV on Co)", "starting_structure": "a calculated one from the Alexandria database"}, "values": {"filled_shells": {"Rb 4p": {"electrons_per_atom": 6.0, "centre_eV": -8.89, "lower_mark_eV": -9.1, "upper_mark_eV": -8.8}, "Co 3d": {"electrons_per_atom": 7.2, "centre_eV": -2.61, "lower_mark_eV": -4.8, "upper_mark_eV": -0.3}, "Br 4p": {"electrons_per_atom": 5.7, "centre_eV": -1.37, "lower_mark_eV": -3.1, "upper_mark_eV": -0.5}, "F 2p": {"electrons_per_atom": 5.8, "centre_eV": -2.92, "lower_mark_eV": -4.4, "upper_mark_eV": -1.3}}, "shares_within_0.3_eV_of_the_valence_band_top_percent": {"Co 3d": 54, "Br 4p": 30, "F 2p": 15, "the rest": 1}, "shares_within_0.3_eV_of_the_conduction_band_bottom_percent": {"Co 3d": 93, "F 2p": 4, "Br 4p": 1, "the rest": 2}, "shares_of_the_highest_filled_state_percent": {"Co 3d": 64, "Br 4p": 25, "F 2p": 10, "the rest": 1}, "shares_of_the_lowest_empty_state_percent": {"Co 3d": 90, "F 2p": 3, "Br 4p": 1, "the rest": 6}, "other_spins_edge_below_the_valence_band_top_eV": 0.18, "other_spins_edge_above_the_conduction_band_bottom_eV": 1.1, "top_and_bottom_have_opposite_spins": false}, "ground_state": {"method": "r²SCAN+U+rVV10", "program": "our DFT code", "energy_above_hull_meV_per_atom": 52, "magnetic_order": "ferromagnetic", "kind_of_order_is_decided_in_this_method": false}, "notes_on_the_results": {"notes": ["The highest energy at which Rb 4p holds most of the states is −8.65 eV, and the next band begins 3.30 eV above that.", "The remaining notes are on the crystal's structure and ground state.", "The magnetic order is undecided, since the lowest states are too close to rank with confidence.", "The electrons with a U may settle in several states, and this is the lowest that a search found in this cell."]}, "run_times": {"this_property": ["Our DFT code, r²SCAN+U+rVV10 single point with density of states (7 atoms, 7×7×7 k-mesh, 16×16×16 k-mesh for the density of states, spin-polarised): 2.0 min on 16 vCPUs (Intel Xeon)."]}}